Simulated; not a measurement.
{"title": "A matched pair for the selective deposition of Ru: RuO₄, with tBuCOOH as the inhibitor, on Ru(0001) and on SiOCH", "precursor": "RuO₄ [ruthenium tetroxide]", "inhibitor": "tBuCOOH [pivalic acid]", "co-reactant": "H₂ [hydrogen]", "series": ["Selective deposition: RuO₄ [ruthenium tetroxide], after each inhibitor, on two surfaces. The first is bare Ru(0001), and the second is methylated amorphous SiO₂ (a model of SiOCH), with 2.8 Si–CH₃ and 1.4 OH per nm²"], "method": "Plane-wave PAW DFT, on periodic slabs. Learned potentials quenched any glass and proposed the poses and paths, and r²SCAN+rVV10 refined the lowest, so it gives the structures, bond lengths and charges. The other functionals' energies are single points on those structures, with hybrids only where the slab has a gap. A lower pose or path may exist, and only a few sorts of first reaction were searched. On a layer those were up to three sorts at what is left of the surface, and one attack on the inhibitor.", "known_errors": "Such calculations failed our test of whether they predict a measured selectivity. A kinetic rule, which we fixed beforehand, turned their energies into a call of growth on one surface, on the other, or with no selectivity. It was right for 22 of 50 published cases (44%), where always saying “no selectivity” is right for 25. Of the 25 selective cases it got 6 and had 3 backwards, and it called 9 of the other 25 selective. Where all the functionals agreed it was right for 19 of 38. On 24 further cases it got 11, as does that same guess. This tests the slabs, the energies and that rule together, and says nothing of any one energy's accuracy. The simpler comparisons of rates that are given here weren't tested themselves, and neither they nor the methods' agreement should be read as a forecast of whether or where a film grows. Each surface is one small, ideal patch, which is taken to stay as it is. A rate is that of the most reactive site that was found, however scarce, so a face with few such sites can seem as reactive as one with many. Steps, grain boundaries, dirt, later reactions, the precursor's decomposition in the gas and the growth of nuclei are left out, so a ratio of first steps' rates isn't a film's selectivity. This method's transition states missed our check against measurements: r²SCAN+rVV10 put 18 of 19, mostly of small molecules on silicon and metals, lower against the gas than experiments do, and was off by 0.38 eV on average (76% of their mean size, or 3.7 decades in a rate at 250 °C), and rev-vdW-DF2 by 0.30 eV (59%). A second check judged r²SCAN+rVV10's mean errors by pass marks that we fixed beforehand. Its measurements are mostly of small molecules, and its desorptions mostly of weakly bound ones, near 200 K. The 55 free-energy barriers to desorption from metals were 22% off, mostly too high, which passes, but is no better than guessing one value for all (rev-vdW-DF2 was 30% off, mostly too low, and misses). Without Au and Ag r²SCAN+rVV10's error is 32%, which would miss. The 31 on bare oxides and graphite were 18% off, which passes (rev-vdW-DF2 was 29% off, and misses). The 20 prefactors of desorption were 1.5 decades off, mostly too high, which only just passes, but is no better than guessing one value for all. The 16 free-energy barriers to a first reaction on metals were 26% off, mostly too low, which misses (rev-vdW-DF2 was 26% off, mostly too low, and misses). The 14 free-energy barriers to a layer's decomposition on metals were 51% off, mostly too high, which misses, and is no better than guessing one value for all (rev-vdW-DF2 was 50% off, and misses). The worst was four times too high, in a perfect layer that left its fragments no free site, and 3 more layers gave no value. The 10 chances that a precursor reacts at a collision were 4.2 decades off, too high in 8, which misses, and is no better than guessing one value for all (rev-vdW-DF2 was 4.0 decades off, too high in 8, and misses). About half of those references are our estimates from the dose that saturates a face, whereas the calculation is for its best site. The 12 chances that H₂ or CH₄ reacts at a collision with a metal were 1.6 decades off, too high in 12, which passes (rev-vdW-DF2 was 1.0 decades off, too high in 10, and passes). The 43 full layers' densities were 27% off, which misses. On metals the outcome was right for 42 of 43 molecules that react on heating, and 18 of 27 that leave whole, which misses. Another 5 of its slowest cases hadn't ended. No rate was checked for a precursor of Mo, Ru or Hf, on a native oxide, or for any precursor on a layer. The SiOCH slab may not be in its lowest form. ", "definitions": "Energies are electronic ones, in eV, with no zero-point term. A binding energy, a top and a reaction energy count from the surface and the molecule apart, and are negative where they lie lower. A reaction's top is its highest saddle, or what stands in for one, and its products may lie higher still. Its barrier is that top above the whole molecule's bound state, as it's given. No barrier was searched between that state and the gas or a path's start, so the desorption barrier is taken as the binding's size. A reaction's values are those of the site where its path was followed, and its product may lie lower at another. A table of the fastest reaction's rates takes each method's own fastest at each temperature. But on a layer each reaction's way in from the gas was followed too, and gives the top where it's the harder step. A layer's loss counts from the intact layer, with any co-reactant apart. It's that of one of the better-held molecules, so a weaker one may go sooner, and the last ones later. A method that has no value for it is given r²SCAN+rVV10's in the fates. Those and the uptakes are a freshly dosed layer's, before any co-reactant. A star marks what is bound to the surface, and ·H a molecule or ligand that has taken up a hydrogen.", "rates": {"about": "Rates are by transition-state theory, from each named method's energies on r²SCAN+rVV10's structures, with a value for each temperature. The spread is the range of the methods' logarithms. rev-vdW-DF2 and optB88-vdW are close kin, so their agreement shows little. Gases are ideal, with their translation, rigid rotation, symmetry number and spin. Calculated vibrations are r²SCAN+rVV10's harmonic ones, of the whole molecule and of the surface's light atoms that it engages. A small imaginary one counts as real, and any under 50 cm⁻¹ is raised to that. Vibrations from the clean face are r²SCAN+rVV10's harmonic ones for the same sort of state without the inhibitor, so they leave out any entropy that crowding takes. Estimated vibrations come from a rule of ours, which turns a gas's rigid motions into soft vibrations and is fitted to calculated ones, so their prefactors are only typical ones. On 919 calculated states, most of them outside that fit, it misses the free energy's thermal part by 12% on average (about 13-fold in a rate at 280 °C), and by far more with bulky ligands, so it's shifted to match a like calculated state where there is one. Every site is taken to cover 0.2 nm², to match the calculated one, to ignore its neighbours and to trap each molecule that strikes it while it's empty. Desorption follows from that by detailed balance. “At once” marks a constant over kT/h, about 10¹³ s⁻¹, where this theory fails and no spread is given. A reaction's rate is how fast an unreacted site is converted for good, if that were its only reaction. A product can fall back until its by-product leaves, or until a further step uses it up, which is assumed to take a second. Only the time that a site spends unreacted is counted, so a rate can exceed that step's. A reaction with no barrier, whose product lies below the bound molecule, is taken straight from the gas, with no wait as that molecule, so its rate is an upper limit. A layer's group that leaves as a molecule counts as lost only once it's in the gas. An H atom that splits off an arriving molecule on a metal is assumed not to return. The rate includes the wait for a molecule, so it can't exceed the collisions, and methods that all reach that limit may still differ on the barrier. Tunnelling, other conformers and a weakly bound molecule's free gliding are left out, so the spread isn't the whole error. These are single steps on an ideal face, and not rates of growth.", "celsius": [150, 250, 350], "pressures_Pa": {"precursor": 10, "inhibitor": 100, "co-reactant": 100}}, "surfaces": {"Ru(0001)": {"is": "bare Ru(0001)", "work_function_eV": {"r²SCAN+rVV10": 5.15}}, "SiOCH": {"is": "methylated amorphous SiO₂ (a model of SiOCH), with 2.8 Si–CH₃ and 1.4 OH per nm²", "note": "This is one patch of 1.5 nm² of one glass, whose sites differ from each other and from other patches'. It has strained small rings, and hollows about 5 Å deep. Its methyls are all on top, where a real low-k film also has them inside, and often pores.", "slab's_band_edges_from_the_vacuum_eV": {"r²SCAN+rVV10": {"highest_filled": -7.73, "lowest_empty": -1.43}, "HSE06-D3(BJ)": {"highest_filled": -8.57, "lowest_empty": -1.24}}}}, "precursor_on_the_clean_surfaces": {"Ru(0001)": {"doubts": ["Some of these results are doubtful; see the notes after them."], "whole_molecule": {"held_by": "9 bonds between its O and the face's Ru and 1 bond between its Ru and the face's Ru", "shortest_distances_Å": {"its O to the face's Ru": 2.13, "its Ru to the face's Ru": 2.78}, "its_most_stretched_bond": "Ru–O, by 17%", "bader_charge_of_the_bound_molecule_e": -1.9, "binding_energy_eV": {"r²SCAN+rVV10": -4.76, "rev-vdW-DF2": -4.09, "optB88-vdW": -4.15, "spread": "0.67 eV (14%)"}, "vibrations": "calculated", "desorption": {"log10_prefactor_per_second_at_250_C": 16.8, "log10_rate_constant_per_second": {"r²SCAN+rVV10": [-39.2, -28.5, -21.2], "rev-vdW-DF2": [-31.1, -21.9, -15.7], "optB88-vdW": [-31.9, -22.5, -16.2], "spread": [8.1, 6.6, 5.5]}}}, "fastest_reaction_by_r²SCAN+rVV10_at_250_C": {"equation": "RuO₄ → RuO₃* + O*", "doubts": ["Some of these results are doubtful; see the notes after them."], "sort": "scission of its Ru–O bond", "lengths_at_its_top_Å": {"Ru–O, parting": 2.31}, "bader_charge_of_the_gas's_atoms_at_its_end_e": -2.4, "reaction_energy_eV": {"r²SCAN+rVV10": -5.64, "rev-vdW-DF2": -4.83, "optB88-vdW": -4.86, "spread": "0.81 eV (14%)"}, "vibrations": "calculated", "notes_on_the_results": {"doubts": ["One of its bonds parts where no saddle was located, so its saddle is that of another stage.", "Its reaction energy is that of a lower form of the product, to which no way was calculated."]}}, "notes_on_the_results": {"doubts": ["The search for poses also met a reacted state (RuO₄ → RuO₂* + O* + O*) at about -6.7 eV in r²SCAN+rVV10, below the bound molecule and every product on the surface that is given. No path to it is given, so the molecule may be held more firmly than these values and rates suggest.", "One of its paths starts from a minimum at about -5.3 eV in r²SCAN+rVV10, which lies below the bound molecule but wasn't counted as whole. A molecule that settles there is held more firmly, and may face higher barriers, than is given."]}}, "SiOCH": {"cell": "1.45 nm², 109 atoms before the gas, 1×1 k-points and 540 eV", "doubts": ["Some of these results are doubtful; see the notes after them."], "whole_molecule": {"held_by": "1 hydrogen bond between its O and the face's H", "shortest_distances_Å": {"its O to the face's H": 2.04}, "bader_charge_of_the_bound_molecule_e": -0.03, "binding_energy_eV": {"r²SCAN+rVV10": -0.6, "rev-vdW-DF2": -0.48, "optB88-vdW": -0.69, "HSE06-D3(BJ)": -0.7, "ωB97M-V": -0.58, "spread": "0.22 eV (37%)"}, "vibrations": "calculated", "desorption": {"log10_prefactor_per_second_at_250_C": 15.4, "log10_rate_constant_per_second": {"r²SCAN+rVV10": [9.5, 10.7, 11.4], "rev-vdW-DF2": [11.0, 11.9, 12.5], "optB88-vdW": [8.5, 9.8, 10.7], "HSE06-D3(BJ)": [8.4, 9.8, 10.6], "ωB97M-V": [9.8, 10.9, 11.6], "spread": [2.6, 2.1, 1.9]}}}, "fastest_reaction_by_r²SCAN+rVV10_at_250_C": {"equation": "C–H* + RuO₄ → C–(RuO₄·H)*", "doubts": ["Some of these results are doubtful; see the notes after them."], "sort": "addition of the face's C–H to two of its oxo ligands", "lengths_at_its_top_Å": {"C–H, parting": 1.49, "H–O, forming": 1.12, "O–C, forming": 2.27}, "bader_charge_of_the_gas's_atoms_at_its_end_e": -1.21, "reaction_energy_eV": {"r²SCAN+rVV10": -1.36, "rev-vdW-DF2": -1.07, "optB88-vdW": -1.23, "HSE06-D3(BJ)": -2.16, "ωB97M-V": -2.54, "spread": "1.47 eV (108%)"}, "vibrations": "calculated", "log10_prefactor_per_second_at_250_C": 11.5, "notes_on_the_results": {"doubts": ["Its reaction energy is that of a lower form of the product, to which no way was calculated."]}}, "other_reactions": [{"equation": "O–H* + RuO₄ → O–RuO₃(OH)*", "r²SCAN+rVV10": {"reaction_energy_eV": 0.54}, "notes_on_the_results": {"doubts": ["At 250 °C its product mostly falls back."]}}], "notes_on_the_results": {"doubts": ["The search for poses also met a reacted state at about -1.7 eV in r²SCAN+rVV10, below the bound molecule and every product on the surface that is given. No path to it is given, so the molecule may be held more firmly than these values and rates suggest."]}}}, "inhibitor_on_the_clean_surfaces": {"Ru(0001)": {"whole_molecule": {"held_by": "1 bond between its O and the face's Ru", "shortest_distances_Å": {"its O to the face's Ru": 2.13}, "its_most_stretched_bond": "O–H, by 4%", "bader_charge_of_the_bound_molecule_e": -0.05, "binding_energy_eV": {"r²SCAN+rVV10": -1.27, "rev-vdW-DF2": -1.05, "optB88-vdW": -1.12, "spread": "0.22 eV (17%)"}, "vibrations": "calculated", "desorption": {"log10_prefactor_per_second_at_250_C": 17.4, "log10_rate_constant_per_second": {"r²SCAN+rVV10": [3.0, 5.8, 7.6], "rev-vdW-DF2": [5.6, 7.9, 9.4], "optB88-vdW": [4.8, 7.2, 8.8], "spread": [2.6, 2.1, 1.8]}}}, "fastest_reaction_by_r²SCAN+rVV10_at_250_C": {"equation": "tBuCOOH → O₂CtBu* + H*, by O–H scission", "doubts": ["Some of these results are doubtful; see the notes after them."], "sort": "scission of its O–H bond", "lengths_at_its_top_Å": {"O–H, parting": 1.26}, "bader_charge_of_the_gas's_atoms_at_its_end_e": -0.88, "reaction_energy_eV": {"r²SCAN+rVV10": -2.4, "rev-vdW-DF2": -2.06, "optB88-vdW": -2.11, "spread": "0.34 eV (14%)"}, "vibrations": "calculated", "log10_prefactor_per_second_at_250_C": 12.9, "notes_on_the_results": {"doubts": ["Its reaction energy is that of a lower form of the product, to which no way was calculated."]}}, "other_reactions": [{"equation": "tBuCOOH → C₅H₉O₂* + H*, by C–H scission", "r²SCAN+rVV10": {"reaction_energy_eV": -1.12}}]}, "SiOCH": {"cell": "1.45 nm², 109 atoms before the gas, 1×1 k-points and 540 eV", "whole_molecule": {"held_by": "1 hydrogen bond between its O and the face's H and 1 hydrogen bond between its H and the face's O", "shortest_distances_Å": {"its O to the face's H": 1.71, "its H to the face's O": 2.11}, "bader_charge_of_the_bound_molecule_e": 0.02, "binding_energy_eV": {"r²SCAN+rVV10": -0.9, "rev-vdW-DF2": -0.82, "optB88-vdW": -1.05, "HSE06-D3(BJ)": -0.92, "ωB97M-V": -0.92, "spread": "0.23 eV (26%)"}, "vibrations": "calculated", "desorption": {"log10_prefactor_per_second_at_250_C": 17.6, "log10_rate_constant_per_second": {"r²SCAN+rVV10": [8.1, 10.0, 11.2], "rev-vdW-DF2": [9.1, 10.8, 11.9], "optB88-vdW": [6.4, 8.6, 10.0], "HSE06-D3(BJ)": [7.9, 9.8, 11.0], "ωB97M-V": [8.0, 9.8, 11.1], "spread": [2.7, 2.2, 1.9]}}}, "fastest_reaction_by_r²SCAN+rVV10_at_250_C": {"equation": "OH* + tBuCOOH → O₂CtBu* + H₂O", "sort": "condensation of its O–H with the face's O–H group", "lengths_at_its_top_Å": {"O–H, parting": 1.65, "Si–O, parting": 2.28, "H–O, forming": 0.99, "Si–O, forming": 1.67}, "reaction_energy_with_the_by_product_in_the_gas_eV": {"r²SCAN+rVV10": -0.14, "rev-vdW-DF2": -0.08, "optB88-vdW": -0.24, "HSE06-D3(BJ)": -0.17, "ωB97M-V": -0.21, "spread": "0.16 eV (114%)"}, "desorption_barrier_of_the_by_product_eV": {"r²SCAN+rVV10": 0.46, "rev-vdW-DF2": 0.44, "optB88-vdW": 0.51, "HSE06-D3(BJ)": 0.45, "ωB97M-V": 0.44, "spread": "0.07 eV (15%)"}, "vibrations": "calculated", "log10_prefactor_per_second_at_250_C": 12.1}, "other_reactions": [{"equation": "tBuCOOH → O₂CtBu* + H*, by O–H scission, opening one of the face's Si–O bonds", "r²SCAN+rVV10": {"reaction_energy_eV": -0.76}, "notes_on_the_results": {"doubts": ["At 250 °C its product mostly falls back."]}}, {"equation": "tBuCOOH → C₅H₁₀O₂(CH₃)*, with what it took from the face in brackets", "r²SCAN+rVV10": {"reaction_energy_eV": -0.87}}]}}, "inhibitor_layers": {"Ru(0001)": {"form": "a layer of C₅H₉O₂ from tBuCOOH, held by O–Ru bonds (tBuCOOH → C₅H₉O₂* + ½ H₂)", "molecules_in_the_cell": 6, "molecules_per_nm2": 3.8, "height_Å": 5.9, "bonds_to_the_face": {"O–Ru": {"for_each_molecule": 2.0, "mean_Å": 2.1}}, "share_of_the_face_hidden_from_above": 0.93, "widest_opening_from_above_Å": 3.1, "widest_opening_with_one_missing_Å": 3.4, "energy_of_adding_the_first_eV": {"r²SCAN+rVV10": -1.71, "rev-vdW-DF2": -1.48, "optB88-vdW": -1.61, "spread": "0.23 eV (13%)"}, "loss_by_heat": {"equation": "C₅H₉O₂* → C₅H₉O* + O*", "doubts": ["An acid's layer on a metal may also decompose by C–H scission, which wasn't searched, and so may go far sooner than this.", "Some of these results are doubtful; see the notes after them."], "reaction_energy_eV": {"r²SCAN+rVV10": 0.44, "rev-vdW-DF2": 0.44, "optB88-vdW": 0.48, "spread": "0.04 eV (9%)"}, "vibrations": "calculated and estimated", "log10_rate_of_crossing_its_top_per_molecule_per_second": {"r²SCAN+rVV10": [2.8, 4.8, 6.1], "rev-vdW-DF2": [3.3, 5.2, 6.5], "optB88-vdW": [2.4, 4.4, 5.9], "spread": [0.9, 0.8, 0.6]}, "notes_on_the_results": {"doubts": ["By r²SCAN+rVV10 at 250 °C its product mostly falls back, so its rate of crossing is an upper limit on its decomposing by this path.", "In C₅H₉O₂* → C₅H₉O* + O* nothing was followed to the gas. Its products lie where the path ended, which may be far above their lowest places. So the molecule may decompose nearly as fast as it crosses that top.", "The layer is crowded, in that its weakest molecule gains 0.6 eV less than a lone one in r²SCAN+rVV10. Any one molecule's loss can relieve that, so a fast loss may only thin the layer."]}}, "loss_by_H₂": {"equation": "C₅H₉O₂* + H₂ → tBuCOOH + H*", "doubts": ["Some of these results are doubtful; see the notes after them."], "note": "In r²SCAN+rVV10 its top is crossed far faster than this, and the rate is set by the escape of what leaves.", "reaction_energy_with_the_by_product_adsorbed_eV": {"r²SCAN+rVV10": -0.28, "rev-vdW-DF2": -0.24, "optB88-vdW": -0.14, "spread": "0.14 eV (50%)"}, "reaction_energy_with_the_by_product_in_the_gas_eV": {"r²SCAN+rVV10": 0.9, "rev-vdW-DF2": 0.61, "optB88-vdW": 0.96, "spread": "0.35 eV (39%)"}, "vibrations": "calculated", "log10_rate_per_molecule_per_second": {"r²SCAN+rVV10": [-1.2, 0.9, 2.3], "rev-vdW-DF2": [1.7, 2.2, 2.4], "optB88-vdW": [-1.8, 0.4, 1.5], "spread": [3.5, 1.8, 0.9]}, "notes_on_the_results": {"doubts": ["This is of H₂'s binding. The bound molecule has a bond far longer than in the gas (H–H, by 20%), so it's only loosely called whole.", "The layer is crowded, in that its weakest molecule gains 0.6 eV less than a lone one in r²SCAN+rVV10. Any one molecule's loss can relieve that, so a fast loss may only thin the layer."]}}}, "SiOCH": {"form": "a layer of C₅H₉O₂ from tBuCOOH, held by O–Si bonds, in place of some of the face's OH (tBuCOOH + OH* → C₅H₉O₂* + H₂O)", "doubts": ["Some of these results are doubtful; see the notes after them."], "molecules_in_the_cell": 1, "molecules_per_nm2": 0.7, "height_Å": 3.3, "bonds_to_the_face": {"O–Si": {"for_each_molecule": 1.0, "mean_Å": 1.66}}, "share_of_the_face_hidden_from_above": 0.21, "widest_opening_from_above_Å": 10.5, "face's_protons_left_in_the_cell": {"O–H": 1}, "energy_of_adding_the_first_eV": {"r²SCAN+rVV10": -0.14, "rev-vdW-DF2": -0.08, "optB88-vdW": -0.24, "HSE06-D3(BJ)": -0.17, "ωB97M-V": -0.21, "spread": "0.16 eV (114%)"}, "loss_by_H₂": {"equation": "C₅H₉O₂* + H₂ → tBuCOOH + H*", "reaction_energy_with_the_by_product_in_the_gas_eV": {"r²SCAN+rVV10": 1.22, "rev-vdW-DF2": 1.07, "optB88-vdW": 1.28, "HSE06-D3(BJ)": 1.12, "ωB97M-V": 1.23, "spread": "0.21 eV (17%)"}, "vibrations": "calculated", "log10_rate_per_molecule_per_second": {"r²SCAN+rVV10": [-17.5, -13.6, -10.9], "rev-vdW-DF2": [-16.9, -13.0, -10.4], "optB88-vdW": [-17.8, -13.8, -11.1], "HSE06-D3(BJ)": [-17.3, -13.4, -10.8], "ωB97M-V": [-19.8, -15.4, -12.4], "spread": [2.9, 2.4, 2.0]}}, "notes_on_the_results": {"doubts": ["By r²SCAN+rVV10 this form wouldn't be taken up in 100 s at 100 Pa and then stay for a second, between 100 and 300 °C, so the layer may not form.", "The layer that we call full hides 21% of the face, not counting the face's own groups, and has an opening 10.5 Å wide. Molecules in another form might fill that."]}}}, "precursor_on_a_full_layer": {"Ru(0001)": {"note": "These take the layer as given, though r²SCAN+rVV10 doesn't show it to stay at 150 or 250 or 350 °C.", "cell": "1.57 nm², with 196 atoms in the slab and its layer, 2×2 k-points and a cutoff of 540 eV", "doubts": ["Some of these results are doubtful; see the notes after them."], "not_searched": ["No further reaction was searched, since in the learned potential the precursor reacts freely with the face itself."], "whole_molecule": {"held_by": "bonding of its O to the face's Ru and bonding of its Ru to the face's Ru", "shortest_distances_Å": {"its O to the face's Ru": 1.93}, "height_of_its_Ru_above_the_undisturbed_layer's_highest_heavy_atom_Å": -2.3, "bader_charge_of_the_bound_molecule_e": -1.35, "binding_energy_eV": {"r²SCAN+rVV10": -4.79, "rev-vdW-DF2": -4.02, "optB88-vdW": -4.17, "spread": "0.77 eV (16%)"}, "vibrations": "estimated", "desorption": {"log10_prefactor_per_second_at_250_C": 17.7, "log10_rate_constant_per_second": {"r²SCAN+rVV10": [-39.1, -28.2, -20.9], "rev-vdW-DF2": [-30.0, -20.8, -14.7], "optB88-vdW": [-31.8, -22.3, -15.9], "spread": [9.1, 7.4, 6.2]}}}, "notes_on_the_results": {"doubts": ["The search moved inhibitors by up to 1.9 Å across the face, and the energies include that. No barrier to those moves was calculated, so the layer may block more than this shows."]}}, "SiOCH": {"note": "These take the layer as given, though r²SCAN+rVV10 doesn't show it to stay at 150 or 250 °C.", "cell": "1.45 nm², with 123 atoms in the slab and its layer, 1×1 k-points and a cutoff of 540 eV", "not_searched": ["The clean face's reaction O–H* + RuO₄ → O–RuO₃(OH)* wasn't searched here."], "whole_molecule": {"held_by": "no bond or hydrogen bond, going by distances", "shortest_distances_Å": {"its Ru to the face's O": 3.28}, "height_of_its_Ru_above_the_undisturbed_layer's_highest_heavy_atom_Å": -3.2, "bader_charge_of_the_bound_molecule_e": -0.05, "binding_energy_eV": {"r²SCAN+rVV10": -0.61, "rev-vdW-DF2": -0.46, "optB88-vdW": -0.71, "HSE06-D3(BJ)": -0.68, "ωB97M-V": -0.6, "spread": "0.25 eV (41%)"}, "vibrations": "estimated", "desorption": {"log10_prefactor_per_second_at_250_C": 15.4, "log10_rate_constant_per_second": {"r²SCAN+rVV10": [9.4, 10.6, 11.3], "rev-vdW-DF2": [11.3, 12.1, 12.6], "optB88-vdW": [8.3, 9.7, 10.6], "HSE06-D3(BJ)": [8.7, 10.0, 10.8], "ωB97M-V": [9.6, 10.7, 11.4], "spread": [3.0, 2.4, 2.0]}}}, "fastest_reaction_by_r²SCAN+rVV10_at_250_C": {"equation": "[C₅H₈O₂]H* + RuO₄ → [C₅H₈O₂]ORuO₂(OH)*, where the inhibitor's group is in square brackets", "sort": "an attack at a C–H bond of the inhibitor's, whose carbon is bonded to C", "lengths_at_its_top_Å": {"C–H, parting": 1.49, "H–O, forming": 1.11, "C–O, forming": 2.28}, "reaction_energy_eV": {"r²SCAN+rVV10": -1.35, "rev-vdW-DF2": -0.97, "optB88-vdW": -1.16, "HSE06-D3(BJ)": -2.12, "ωB97M-V": -2.57, "spread": "1.60 eV (119%)"}, "vibrations": "calculated and estimated", "log10_prefactor_per_second_at_250_C": 11.6}, "other_reactions": [{"equation": "C–H* + RuO₄ → C–(RuO₄·H)*", "r²SCAN+rVV10": {"reaction_energy_eV": -0.83}}]}}, "precursor_on_a_layer_with_one_molecule_missing": {"Ru(0001)": {"note": "These take the layer as given, though r²SCAN+rVV10 doesn't show it to stay at 150 or 250 or 350 °C.", "cell": "1.57 nm², with 180 atoms in the slab and its layer, 2×2 k-points and a cutoff of 540 eV", "doubts": ["Some of these results are doubtful; see the notes after them."], "not_searched": ["No further reaction was searched, since in the learned potential the precursor reacts freely with the face itself."], "whole_molecule": {"held_by": "bonding of its O to the face's Ru and bonding of its Ru to the face's Ru", "shortest_distances_Å": {"its Ru to the face's Ru": 2.62, "its O to the face's Ru": 1.89}, "height_of_its_Ru_above_the_undisturbed_layer's_highest_heavy_atom_Å": -2.6, "bader_charge_of_the_bound_molecule_e": -1.63, "binding_energy_eV": {"r²SCAN+rVV10": -4.77, "rev-vdW-DF2": -4.02, "optB88-vdW": -4.13, "spread": "0.75 eV (16%)"}, "vibrations": "estimated", "desorption": {"log10_prefactor_per_second_at_250_C": 17.7, "log10_rate_constant_per_second": {"r²SCAN+rVV10": [-38.8, -28.0, -20.7], "rev-vdW-DF2": [-30.0, -20.9, -14.7], "optB88-vdW": [-31.2, -21.9, -15.5], "spread": [8.8, 7.1, 6.0]}}}, "fastest_reaction_by_r²SCAN+rVV10_at_250_C": {"equation": "RuO₄ → its products* (Ru–O parted)", "doubts": ["Some of these results are doubtful; see the notes after them."], "sort": "the reaction of a pose as DFT relaxed it", "reaction_energy_eV": {"r²SCAN+rVV10": -5.7, "rev-vdW-DF2": -4.86, "optB88-vdW": -4.92, "spread": "0.84 eV (15%)"}, "vibrations": "estimated", "notes_on_the_results": {"doubts": ["No barrier was found on the path to its product, so its rate is an upper limit.", "That nothing hinders its way from the gas is the learned potential's finding alone.", "The search moved inhibitors by up to 2.3 Å across the face, and the energies include that. No barrier to those moves was calculated, so the layer may block more than this shows."]}}, "other_reactions": [{"equation": "RuO₄ → RuO₃* + O*", "doubts": ["Some of these results are doubtful; see the notes after them."], "r²SCAN+rVV10": {"reaction_energy_eV": -5.71}, "notes_on_the_results": {"doubts": ["Its saddle wasn't followed down to the reactants and the products.", "Other bonds changed too, or an inhibitor was pushed up, and the energies include that."]}}], "notes_on_the_results": {"doubts": ["The search moved inhibitors by up to 2.1 Å across the face, and the energies include that. No barrier to those moves was calculated, so the layer may block more than this shows."]}}, "SiOCH": "The cell holds one molecule, so this is the clean surface."}, "comparison": {"about": "These are calculated steps on ideal slabs, and no forecast of whether or where a film grows, even where the methods agree. A rule that we built on such steps called 22 of 50 published cases of selective deposition rightly (44%), where always saying “no selectivity” gets 25. What follows comes from the same states as the rates above. The precursor's uptake is how often an empty site gains it for at least a second. Where the bound molecule stays that long, every collision is assumed to count, less any that a calculated saddle before that state turns back. Otherwise it's the collisions times the chance of its likeliest reaction that leaves its central atom there. It has a range where a product can fall back or carry that atom off, or where the whole molecule, if it ignored its neighbours, would fill most sites but leaves within a second, as the further step that uses that state up takes a second or no time. Where r²SCAN+rVV10 has a by-product leave within that second, its calculated exit is the further step, and gives no range. By our own criterion the inhibitor stays where a lone molecule takes the layer's form within 100 s at 100 Pa, and then can't return to the gas within a second. A form that loses an H to a metal, or an acidic one to a bare metallic nitride's N or a metal's adsorbed O (whose hop to the metal is assumed), stays instead unless it's over 0.2 eV uphill in free energy, with that H adsorbed or gone as H₂ at 0.1 Pa, and always where we lack the H's energy. The layer is then taken to be complete, unless heat removes one of its molecules, or takes one over the top of a scission on a metal (other than a β hydrogen's), within a second, which may only thin it, and the precursor then has no rate. Nor has it where a form that wouldn't last crosses such a top, or loses one of two fragments other than H, sooner than it returns to the gas. Otherwise, where no form stays the surface is taken to be clean, though a few molecules may still break there, and where only another form does, whose layer wasn't calculated, the precursor has no rate. A layer is full by our own cut-off on what a further molecule gains, and a missing molecule's site is as it was before the inhibitor came. Further bonds, cross-links and reactions of a molecule's leftover ligands are left out, and only a few sorts of loss were searched. A form that has given off a by-product is assumed not to return, though on a hydroxylated oxide it might, by taking a neighbouring OH's proton.", "the_inhibitor's_fate": {"Ru(0001)": {"note": "These leave out a possible way of decomposing, which wasn't searched.", "r²SCAN+rVV10": ["thins or decomposes", "thins or decomposes", "thins or decomposes"], "rev-vdW-DF2": ["thins or decomposes", "thins or decomposes", "thins or decomposes"], "optB88-vdW": ["thins or decomposes", "thins or decomposes", "thins or decomposes"]}, "SiOCH": {"note": "These leave out its decomposition, which has no calculated rate.", "r²SCAN+rVV10": ["reacts too slowly to stay", "reacts too slowly to stay", "stays"], "rev-vdW-DF2": ["reacts too slowly to stay", "reacts too slowly to stay", "reacts too slowly to stay"], "optB88-vdW": ["stays", "stays", "stays"], "HSE06-D3(BJ)": ["reacts too slowly to stay", "reacts too slowly to stay", "reacts too slowly to stay"], "ωB97M-V": ["reacts too slowly to stay", "reacts too slowly to stay", "stays"]}}, "log10_of_the_precursor's_uptake_on_Ru(0001)_over_that_on_SiOCH": {"without the inhibitor": {"r²SCAN+rVV10": [13.2, 11.5, 10.2], "rev-vdW-DF2": [13.8, 11.9, 10.6], "optB88-vdW": [12.0, 10.5, 9.5], "spread": [1.8, 1.4, 1.1]}}, "at_250_C": {"the inhibitor": "By r²SCAN+rVV10, on Ru(0001) the inhibitor thins or decomposes, and on SiOCH it reacts too slowly to stay. On Ru(0001) heat breaks up a better-held molecule of the layer in very roughly 10^-5 s (C₅H₉O₂* → C₅H₉O* + O*, +0.4 eV), though its fragments may rejoin. What that leaves can differ from the calculated gap. On Ru(0001) H₂ removes a better-held molecule of the layer in about 10^-1 s (C₅H₉O₂* + H₂ → tBuCOOH + H*, +0.9 eV), which may only thin it, as it's crowded. What that leaves can differ from the calculated gap. On SiOCH the inhibitor would react in about 10^2.2 s, so a longer dose or a slightly lower barrier would leave some of it. By optB88-vdW, on SiOCH it stays.", "without the inhibitor": "By r²SCAN+rVV10, on Ru(0001) the precursor binds by 4.8 eV and stays, and is assumed to be taken up at every collision, which is an upper limit, as any barrier on its way in is left out. On SiOCH the precursor is taken up by reacting (C–H* + RuO₄ → C–(RuO₄·H)*), at about 10^-7 s⁻¹. On SiOCH a reaction whose path wasn't found could be faster. Its calculated uptake is at least tenfold faster on Ru(0001) by all 3 methods."}}, "run_times": {"about": "Measured hours of all the calculations that this pair draws on, most of which other records share. A card is a GPU.", "programs": ["dft", "dft", "PET-MAD-S 1.6.0", "simple-dftd3 1.7"], "r²SCAN+rVV10": {"core_hours": 1544.8}, "rev-vdW-DF2": {"core_hours": 217.44}, "optB88-vdW": {"core_hours": 211.88}, "HSE06-D3(BJ)": {"core_hours": 35.76, "card_hours": 0.13}, "ωB97M-V": {"core_hours": 67.47, "card_hours": 0.28}, "searches, and other runs": {"core_hours": 586.77, "card_hours": 0.23}}}